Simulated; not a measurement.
{"formula": "ZnIn2S4", "space_group": "R3m", "property": "band gap", "method": {"name": "HSE06, without phonons or spin–orbit coupling, but for the values that name the coupling", "program": "dft", "known_error": "In our tests on 150 semiconductors to which it gave 1 to 4 eV, HSE06 missed the measured gap by 0.3 eV on average, and was up to about 1 eV too narrow in ionic ones."}, "notes": ["The remaining notes are on the crystal's structure and ground state.", "A real form can lie above another if it is made at high pressure or temperature. DFT can also misrank two forms, as r²SCAN puts rutile above anatase, and hcp Co above bcc."], "caution": "The crystal's structure or ground state is in some doubt; see the notes after the results.", "values": {"band_gap_eV": 1.08, "gap_type": "direct", "valence_top_at": "Γ", "conduction_bottom_at": "Γ", "least_direct_gap_eV": 1.08, "band_gap_with_spin_orbit_eV": 1.07}, "measured": ["Measured on ZnIn2S4 (hexagonal, P63mc): band gap 2.4 eV (powder, UV-vis diffuse reflectance).", "Measured on ZnIn2S4 (phase not stated): band gap 2.6 eV (single crystal, photoelectric measurements).", "Measured on ZnIn2S4 (P63mc): band gap 2.46 eV (powder, diffuse reflectance).", "Measured on ZnIn2S4 (phase not stated): band gap 2.4 eV.", "Measured on ZnIn2S4 (hexagonal, P63mc): optical gap 2.44 eV (powder, hydrothermal flower-like particles about 1 um across, approximate value, UV-vis diffuse reflectance)."], "structure": {"cell": {"a": 3.875, "c": 73.333}, "sites": [["Zn", "3a", 0, 0, 0], ["Zn", "3a", 0, 0, 0.1668], ["In", "3a", 0, 0, 0.2814], ["In", "3a", 0, 0, 0.448], ["In", "3a", 0, 0, 0.5606], ["In", "3a", 0, 0, 0.7272], ["S", "3a", 0, 0, 0.0461], ["S", "3a", 0, 0, 0.1317], ["S", "3a", 0, 0, 0.2129], ["S", "3a", 0, 0, 0.5071], ["S", "3a", 0, 0, 0.5939], ["S", "3a", 0, 0, 0.6737], ["S", "3a", 0, 0, 0.7605], ["S", "3a", 0, 0, 0.9652]], "relaxed_in": "r²SCAN+rVV10", "starting_structure": "a measured one from the Crystallography Open Database"}, "ground_state": {"method": "r²SCAN+rVV10", "program": "dft", "energy_above_hull_meV_per_atom": 78, "band_gap_eV": 0.55, "magnetic_order": "none"}, "notes_on_the_results": {"notes": ["The gap with spin–orbit coupling is HSE06's, less the 0.01 eV that the coupling takes from the gap in r²SCAN on this structure.", "The remaining notes are on the crystal's structure and ground state.", "The crystal's relaxation moved far from the starting structure.", "The crystal lies 78 meV per atom above another structure of this formula, one from the Materials Project in space group Fd-3m."]}, "run_times": {"this_property": ["HSE06 single point with band energies (14 atoms, 49 k-points, bands at 2 k-points): 29 s on 16 vCPUs (AMD EPYC).", "r²SCAN single point, 2 runs (14 atoms): 10 s (49 k-points) and 19 s (169 k-points) on 4 vCPUs (Intel Xeon 6975P-C).", "r²SCAN single point with band energies (14 atoms, 64 k-points, bands at 48 k-points): 8 s on 16 vCPUs (AMD EPYC).", "r²SCAN single point with band energies (14 atoms, 64 k-points, bands at 3 k-points): 7 s on 4 vCPUs (AMD EPYC).", "r²SCAN+SOC single point with band energies (14 atoms, 49 k-points, with a search for the band edges over many further k-points): 36 s on 16 vCPUs (AMD EPYC).", "Together these used 22 vCPU-minutes.", "Of these, the runs added for a study of the band edges with spin–orbit coupling (methods run: r²SCAN, r²SCAN+SOC) used 14 vCPU-minutes.", "A calculation may also rest on runs that weren't added for it."]}}